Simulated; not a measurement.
{"formula": "LaY3Pd4", "space_group": "Pm", "property": "electric field gradients and quadrupole couplings", "method": {"name": "r²SCAN", "program": "our DFT code", "known_error": "In our tests on 74 crystals, 83 quadrupole couplings of various elements lay typically 10% from the measured ones, and within 25% four times in five, though small ones can be far off."}, "notes": ["The gradients are for atoms at rest. Vzz is the tensor's principal value of largest size. A coupling is the size of eQVzz/h, for the isotope's tabulated quadrupole moment Q (Stone, IAEA, INDC(NDS)-0833, 2021). A site's number counts its element's sites in the structure's order."], "caution": "Some of these results are doubtful; see the notes after them.", "values": {"sites": {"La": {"Vzz_1e21_V_per_m2": 9.03, "asymmetry": 0.2, "Vzz_axis": "at 21° to its shortest bond (to Pd)", "isotope": "139La", "quadrupole_coupling_size_MHz": 45.0, "highest_NQR_line_MHz": 9.6}, "Y1": {"Vzz_1e21_V_per_m2": 4.74, "asymmetry": 0.01}, "Y2": {"Vzz_1e21_V_per_m2": 4.38, "asymmetry": 0.56}, "Y3": {"Vzz_1e21_V_per_m2": 5.39, "asymmetry": 0.71}, "Pd1": {"Vzz_1e21_V_per_m2": -10.7, "asymmetry": 0.64, "isotope": "105Pd", "quadrupole_coupling_size_MHz": 172, "highest_NQR_line_MHz": 48.1}, "Pd2": {"Vzz_1e21_V_per_m2": -6.99, "asymmetry": 0.61, "isotope": "105Pd", "quadrupole_coupling_size_MHz": 112, "highest_NQR_line_MHz": 31.5}, "Pd3": {"Vzz_1e21_V_per_m2": 6.23, "asymmetry": 0.77, "isotope": "105Pd", "quadrupole_coupling_size_MHz": 99.4, "highest_NQR_line_MHz": 27.3}, "Pd4": {"Vzz_1e21_V_per_m2": 6.88, "asymmetry": 0.71, "isotope": "105Pd", "quadrupole_coupling_size_MHz": 110, "highest_NQR_line_MHz": 30.5}}}, "structure": {"cell": {"a": 5.579, "b": 4.651, "c": 7.102, "beta": 91.31}, "sites": [["La", "1a", 0, 0, 0], ["Y", "1a", 0.2144, 0, 0.5007], ["Y", "1b", 0.4988, 0.5, 0.1356], ["Y", "1b", 0.7098, 0.5, 0.6272], ["Pd", "1a", 0.5107, 0, 0.8549], ["Pd", "1a", 0.6975, 0, 0.3602], ["Pd", "1b", 0.0095, 0.5, 0.2908], ["Pd", "1b", 0.2113, 0.5, 0.7616]], "relaxed_in": "r²SCAN", "starting_structure": "a guess, made by putting other elements into another crystal's structure, and relaxing or resizing it with learned potentials"}, "ground_state": {"method": "r²SCAN", "program": "our DFT code", "energy_above_hull_meV_per_atom": 9, "magnetic_order": "none"}, "notes_on_the_results": {"notes": ["The gradient at Pd1, Pd2, Pd3 and Pd4 is what is left of large parts that cancel. In our repeats of gradients over 0.3 × 10²¹ V/m² that passed our other checks, our DFT code's and VASP's sizes differed by over a quarter at 3 of 36 sites of Pd and 12 of 55 of Pt.", "At Y1, Y2, Y3, Pd1, Pd2, Pd3 and Pd4, a coarser mesh of k-points may change the gradient by up to a quarter, or by 0.04 × 10²¹ V/m² where it is small."]}, "run_times": {"this_property": ["Our DFT code, r²SCAN single point with electric field gradients, 2 runs (8 atoms): 31 s (980 k-points) and 73 s (2,160 k-points) on 16 vCPUs (AMD EPYC)."]}}